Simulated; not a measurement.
{"formula": "ZnCl6", "space_group": "P-1", "property": "effective masses", "method": {"name": "r²SCAN+rVV10 without spin–orbit coupling or phonons, as the bare bands' conductivity masses, averaged over each edge's carriers at 300 K", "program": "The DFT code and BoltzTraP2 26.3.1", "known_error": "In our tests against HSE06 with spin–orbit coupling, r²SCAN's mean masses were 8% off for the electrons of 12 semiconductors and 13% off for the holes of nine, which were mostly too light."}, "notes": ["A carrier's mass is the harmonic mean over directions.", "The distance to the next band is the least at one k-point, among the states within 0.1 eV of the edge.", "Coordinates of k are in the reciprocal axes of the conventional cell.", "The remaining notes are on the crystal's structure and ground state.", "The gap of a halide in r²SCAN+rVV10 is typically 25 to 35% too narrow, by our tests."], "caution": "The crystal's structure or ground state is in some doubt; see the notes after the results.", "values": {"electron_mass_mₑ": 0.85, "electron_masses_by_direction_mₑ": {"at 19° from the normal to the ab plane": 0.32, "at 6° from [1−10]": 3.2, "at 31° from [11−1]": 10}, "electron_density_of_states_mass_mₑ": 2.6, "effective_density_of_conduction_states_at_300_K_per_cm3": 1.1e+20, "conduction_bottom_at": "zone-boundary point k = (0, 0, 0.5)", "distance_to_the_next_conduction_band_eV": 0.48, "hole_mass_mₑ": 1.9, "hole_masses_by_direction_mₑ": {"at 9° from [1−10]": 1.2, "at 19° from [111]": 1.5, "at 32° from [11−1]": 21}, "hole_density_of_states_mass_mₑ": 4.8, "effective_density_of_valence_states_at_300_K_per_cm3": 2.6e+20, "valence_top_at": "near k = (0.16, 0.17, −0.25)", "distance_to_the_next_valence_band_eV": 0.1}, "structure": {"cell": {"a": 3.521, "b": 6.489, "c": 7.265, "alpha": 94.3, "beta": 94.43, "gamma": 88.8}, "sites": [["Zn", "1a", 0, 0, 0], ["Cl", "2i", 0.2123, 0.742, 0.4478], ["Cl", "2i", 0.0097, 0.3352, 0.8137], ["Cl", "2i", 0.4823, 0.8415, 0.8172]], "relaxed_in": "r²SCAN+rVV10", "starting_structure": "a calculated one from the Open Quantum Materials Database"}, "ground_state": {"method": "r²SCAN+rVV10", "program": "dft", "energy_above_hull_meV_per_atom": 53, "magnetic_order": "none"}, "notes_on_the_results": {"notes": ["The remaining notes are on the crystal's structure and ground state.", "The crystal's relaxation moved far from the starting structure."]}, "run_times": {"this_property": ["r²SCAN+rVV10 single point with band energies, 5 runs (7 atoms, 63 k-points): from 5 s (bands at 297 k-points) to 12 s (bands at 320 k-points) on 16 vCPUs, summing to 44 s.", "r²SCAN+rVV10 single point with band energies (7 atoms, 63 k-points, bands at 1 k-point): 11 s on 4 vCPUs (Intel Xeon).", "BoltzTraP2, band interpolation and Boltzmann transport (7 atoms, 6 bands, 695 irreducible k-points): 12 s on 4 vCPUs (AMD EPYC).", "Together these used 13 vCPU-minutes."]}}